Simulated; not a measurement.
{"formula": "KAgCd2Cl6", "space_group": "C2/c", "property": "electric field gradients and quadrupole couplings", "method": {"name": "r²SCAN+rVV10", "program": "dft", "known_error": "In our tests on 74 crystals, 83 quadrupole couplings of various elements lay typically 10% from the measured ones, and within 25% four times in five, though small ones can be far off."}, "notes": ["The gradients are for atoms at rest. Vzz is the tensor's principal value of largest size. A coupling is the size of eQVzz/h, for the isotope's tabulated quadrupole moment Q (Stone, IAEA, INDC(NDS)-0833, 2021). A site's number counts its element's sites in the structure's order.", "The remaining notes are on the crystal's structure and ground state.", "r²SCAN+rVV10 puts Cu's and Ag's filled d levels too high, so such a compound's gap is typically 1 to 2 eV too narrow, and can close."], "caution": "Some of these results are doubtful; see the notes after them.", "values": {"sites": {"K": {"Vzz_1e21_V_per_m2": -1.51, "asymmetry": 0.2, "isotope": "39K", "quadrupole_coupling_size_MHz": 2.21, "highest_NQR_line_MHz": 1.11}, "Ag": {"Vzz_1e21_V_per_m2": -10.8, "asymmetry": 0.24}, "Cd": {"Vzz_1e21_V_per_m2": 3.82, "asymmetry": 0.97}, "Cl1": {"Vzz_1e21_V_per_m2": 11.5, "asymmetry": 0.14, "Vzz_axis": "towards a neighbouring Cd", "isotope": "35Cl", "quadrupole_coupling_size_MHz": 22.7, "highest_NQR_line_MHz": 11.4}, "Cl2": {"Vzz_1e21_V_per_m2": -10.7, "asymmetry": 0.69, "Vzz_axis": "at 89° to its shortest bond (to Cd)", "isotope": "35Cl", "quadrupole_coupling_size_MHz": 21.1, "highest_NQR_line_MHz": 11.4}, "Cl3": {"Vzz_1e21_V_per_m2": 11.1, "asymmetry": 0.72, "Vzz_axis": "at 22° to its shortest bond (to Cd)", "isotope": "35Cl", "quadrupole_coupling_size_MHz": 22.0, "highest_NQR_line_MHz": 11.9}}}, "structure": {"cell": {"a": 13.621, "b": 11.667, "c": 7.583, "beta": 109.69}, "sites": [["K", "4e", 0, 0.1394, 0.25], ["Ag", "4e", 0, 0.7803, 0.25], ["Cd", "8f", 0.1864, 0.4342, 0.2153], ["Cl", "8f", 0.1234, 0.0607, 0.6476], ["Cl", "8f", 0.1134, 0.4103, 0.4806], ["Cl", "8f", 0.1376, 0.2482, 0.0561]], "relaxed_in": "r²SCAN+rVV10", "starting_structure": "a calculated one from the Alexandria database"}, "ground_state": {"method": "r²SCAN+rVV10", "program": "dft", "energy_above_hull_meV_per_atom": 105, "magnetic_order": "none"}, "notes_on_the_results": {"notes": ["By Löwdin's projections, Cl1's p orbital along the axis of Vzz holds 1.81 electrons, and the two across it 1.95 each on average; Cl2's p orbital along the axis of Vzz holds 1.98 electrons, and the two across it 1.85 each on average; Cl3's p orbital along the axis of Vzz holds 1.79 electrons, and the two across it 1.94 each on average. These counts move charge from anions to cations, so they compare only between sites with like neighbours, and to about 0.03 electron. In our tests an imbalance of under 0.2 electron followed the gradient poorly.", "Where the asymmetry is near 1, Vzz's sign and axis say little."]}, "run_times": {"this_property": ["r²SCAN+rVV10 single point with electric field gradients (20 atoms, 75 k-points): 23 s on 16 vCPUs (Intel Xeon).", "r²SCAN+rVV10 single point (20 atoms, 75 k-points): 32 s on 16 vCPUs (Intel Xeon).", "Together these used 15 vCPU-minutes."]}}